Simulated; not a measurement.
{"formula": "LuSn2", "space_group": "Cmcm", "property": "plasma frequency and Fermi velocity", "method": {"name": "r²SCAN", "program": "The DFT code and BoltzTraP2 26.3.1", "known_error": "In our tests on 28 metals, its plasma frequencies missed the measured ones by 13% in the median and were mostly too high, most of all in the magnets Fe and FeSn, at 1.7 and 2.6 times the measured."}, "notes": ["BoltzTraP2 interpolated the bands from 616 irreducible k-points. The sums over the Fermi surface are at 300 K, without spin–orbit coupling. The plasma frequency is Drude's, unscreened. All electrons are taken to have one mean free path λ, which isn't calculated. Correlations that make electrons heavier are left out."], "values": {"plasma_frequency_eV": 5.44, "rms_fermi_velocity_1e5_m_per_s": 8.65, "resistivity_times_mean_free_path_1e-16_ohm_m2": 15.2, "lowest_plasma_frequency_eV": 4.7, "highest_plasma_frequency_eV": 6.28, "resistivity_times_mean_free_path_along_best_axis_1e-16_ohm_m2": 11.8, "resistivity_times_mean_free_path_along_worst_axis_1e-16_ohm_m2": 19.0}, "structure": {"cell": {"a": 4.326, "b": 16.143, "c": 4.295}, "sites": [["Lu", "4c", 0, 0.0992, 0.25], ["Sn", "4c", 0, 0.4365, 0.25], ["Sn", "4c", 0, 0.7495, 0.25]], "relaxed_in": "r²SCAN", "starting_structure": "a calculated one from the Materials Project"}, "ground_state": {"method": "r²SCAN", "program": "dft", "energy_above_hull_meV_per_atom": 0, "magnetic_order": "none"}, "notes_on_the_results": {"notes": ["The plasma frequency is 6.28 eV along c, 5.23 along a and 4.70 along b, with a root mean square of 5.44. On their own k-mesh, these sums have 0.38 states per eV and atom at the Fermi level.", "The resistivity times λ is 11.8 × 10⁻¹⁶ Ω m² along c, 16.6 along a and 19.0 along b, with a harmonic mean of 15.2."]}, "run_times": {"this_property": ["r²SCAN single point with band energies (6 atoms, 320 k-points, bands at 102 k-points): 14 s on 4 vCPUs (AMD EPYC).", "r²SCAN single point with band energies, 4 runs (6 atoms, 320 k-points): from 8 s (bands at 240 k-points) to 20 s (bands at 320 k-points) on 16 vCPUs, summing to 57 s.", "BoltzTraP2, band interpolation and Boltzmann transport, 3 runs (6 atoms, 4 bands): from 9 s (102 irreducible k-points) to 17 s (616 irreducible k-points) on 4 vCPUs (Intel Xeon), summing to 37 s.", "Together these used 19 vCPU-minutes."]}}